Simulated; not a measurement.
{"title": "A matched pair for the selective deposition of HfO₂: Hf(NEtMe)₄, with no inhibitor, on oxidised Mo and on SiO₂", "precursor": "Hf(NEtMe)₄ [tetrakis(ethylmethylamido)hafnium]", "series": ["Selective deposition: Hf(NEtMe)₄ [tetrakis(ethylmethylamido)hafnium], with no inhibitor, on two surfaces. The first is each member in turn, and the second is amorphous SiO₂ with 4.1 OH per nm²", "Selective deposition: each precursor, with no inhibitor, on two surfaces. The first is amorphous MoO₃ with 4.1 OH per nm² (a model of molybdenum's native oxide), and the second is amorphous SiO₂ with 4.1 OH per nm²"], "method": "Plane-wave PAW DFT, on periodic slabs. Learned potentials quenched any glass and proposed the poses and paths, and r²SCAN+rVV10 refined the lowest, so it gives the structures, bond lengths and charges. The other functionals' energies are single points on those structures, with hybrids only where the slab has a gap. A lower pose or path may exist, and only a few sorts of first reaction were searched.", "known_errors": "Such calculations failed our test of whether they predict a measured selectivity. A kinetic rule, which we fixed beforehand, turned their energies into a call of growth on one surface, on the other, or with no selectivity. It was right for 22 of 50 published cases (44%), where always saying “no selectivity” is right for 25. Of the 25 selective cases it got 6 and had 3 backwards, and it called 9 of the other 25 selective. Where all the functionals agreed it was right for 19 of 38. On 24 further cases it got 11, as does that same guess. This tests the slabs, the energies and that rule together, and says nothing of any one energy's accuracy. The simpler comparisons of rates that are given here weren't tested themselves, and neither they nor the methods' agreement should be read as a forecast of whether or where a film grows. Each surface is one small, ideal patch, which is taken to stay as it is. A rate is that of the most reactive site that was found, however scarce, so a face with few such sites can seem as reactive as one with many. Steps, grain boundaries, dirt, later reactions, the precursor's decomposition in the gas and the growth of nuclei are left out, so a ratio of first steps' rates isn't a film's selectivity. This method's transition states missed our check against measurements: r²SCAN+rVV10 put 18 of 19, mostly of small molecules on silicon and metals, lower against the gas than experiments do, and was off by 0.38 eV on average (76% of their mean size, or 3.7 decades in a rate at 250 °C), and rev-vdW-DF2 by 0.30 eV (59%). A second check judged r²SCAN+rVV10's mean errors by pass marks that we fixed beforehand. Its measurements are mostly of small molecules, and its desorptions mostly of weakly bound ones, near 200 K. The 55 free-energy barriers to desorption from metals were 22% off, mostly too high, which passes, but is no better than guessing one value for all (rev-vdW-DF2 was 30% off, mostly too low, and misses). Without Au and Ag r²SCAN+rVV10's error is 32%, which would miss. The 31 on bare oxides and graphite were 18% off, which passes (rev-vdW-DF2 was 29% off, and misses). The 20 prefactors of desorption were 1.5 decades off, mostly too high, which only just passes, but is no better than guessing one value for all. The 16 free-energy barriers to a first reaction on metals were 26% off, mostly too low, which misses (rev-vdW-DF2 was 26% off, mostly too low, and misses). The 14 free-energy barriers to a layer's decomposition on metals were 51% off, mostly too high, which misses, and is no better than guessing one value for all (rev-vdW-DF2 was 50% off, and misses). The worst was four times too high, in a perfect layer that left its fragments no free site, and 3 more layers gave no value. The 10 chances that a precursor reacts at a collision were 4.2 decades off, too high in 8, which misses, and is no better than guessing one value for all (rev-vdW-DF2 was 4.0 decades off, too high in 8, and misses). About half of those references are our estimates from the dose that saturates a face, whereas the calculation is for its best site. The 12 chances that H₂ or CH₄ reacts at a collision with a metal were 1.6 decades off, too high in 12, which passes (rev-vdW-DF2 was 1.0 decades off, too high in 10, and passes). The 43 full layers' densities were 27% off, which misses. On metals the outcome was right for 42 of 43 molecules that react on heating, and 18 of 27 that leave whole, which misses. Another 5 of its slowest cases hadn't ended. No rate was checked for a precursor of Mo, Ru or Hf, on a native oxide, or for any precursor on a layer. The SiO₂ slab isn't in its lowest form. The values here count from the slab as it was prepared, unless they say otherwise.", "definitions": "Energies are electronic ones, in eV, with no zero-point term. A binding energy, a top and a reaction energy count from the surface and the molecule apart, and are negative where they lie lower. A reaction's top is its highest saddle, or what stands in for one, and its products may lie higher still. Its barrier is that top above the whole molecule's bound state, as it's given. No barrier was searched between that state and the gas or a path's start, so the desorption barrier is taken as the binding's size. A reaction's values are those of the site where its path was followed, and its product may lie lower at another. A table of the fastest reaction's rates takes each method's own fastest at each temperature. A star marks what is bound to the surface, and ·H a molecule or ligand that has taken up a hydrogen.", "rates": {"about": "Rates are by transition-state theory, from each named method's energies on r²SCAN+rVV10's structures, with a value for each temperature. The spread is the range of the methods' logarithms. rev-vdW-DF2 and optB88-vdW are close kin, so their agreement shows little. Gases are ideal, with their translation, rigid rotation, symmetry number and spin. Calculated vibrations are r²SCAN+rVV10's harmonic ones, of the whole molecule and of the surface's light atoms that it engages. A small imaginary one counts as real, and any under 50 cm⁻¹ is raised to that. Every site is taken to cover 0.2 nm², to match the calculated one, to ignore its neighbours and to trap each molecule that strikes it while it's empty. Desorption follows from that by detailed balance. “At once” marks a constant over kT/h, about 10¹³ s⁻¹, where this theory fails and no spread is given. A reaction's rate is how fast an unreacted site is converted for good, if that were its only reaction. A product can fall back until its by-product leaves, or until a further step uses it up, which is assumed to take a second. Only the time that a site spends unreacted is counted, so a rate can exceed that step's. A reaction with no barrier, whose product lies below the bound molecule, is taken straight from the gas, with no wait as that molecule, so its rate is an upper limit. The rate includes the wait for a molecule, so it can't exceed the collisions, and methods that all reach that limit may still differ on the barrier. Tunnelling, other conformers and a weakly bound molecule's free gliding are left out, so the spread isn't the whole error. These are single steps on an ideal face, and not rates of growth.", "celsius": [150, 250, 350], "pressures_Pa": {"precursor": 10}}, "surfaces": {"oxidised Mo": {"is": "amorphous MoO₃ with 4.1 OH per nm² (a model of molybdenum's native oxide)", "note": "This is one patch of 1.5 nm² of one glass, whose sites differ from each other and from other patches'. It has a hollow about 5 Å deep. All of its Mo is Mo(VI), where a real native oxide has lower oxides and the metal beneath it, which can take or give electrons.", "slab's_band_edges_from_the_vacuum_eV": {"r²SCAN+rVV10": {"highest_filled": -8.36, "lowest_empty": -6.07}, "HSE06-D3(BJ)": {"highest_filled": -9.15, "lowest_empty": -5.84}}}, "SiO₂": {"is": "amorphous SiO₂ with 4.1 OH per nm²", "note": "This is one patch of 1.5 nm² of one glass, whose sites differ from each other and from other patches'. It has strained small rings, and hollows about 5 Å deep.", "slab's_band_edges_from_the_vacuum_eV": {"r²SCAN+rVV10": {"highest_filled": -8.15, "lowest_empty": -1.93}, "HSE06-D3(BJ)": {"highest_filled": -9.09, "lowest_empty": -1.75}}}}, "precursor_on_the_clean_surfaces": {"oxidised Mo": {"cell": "1.46 nm², 105 atoms before the gas, 1×1 k-points and 540 eV", "doubts": ["Some of these results are doubtful; see the notes after them."], "whole_molecule": {"held_by": "1 bond between its Hf and the face's O", "shortest_distances_Å": {"its Hf to the face's O": 2.19}, "its_most_stretched_bond": "Hf–N, by 4%", "bader_charge_of_the_bound_molecule_e": 0.96, "binding_energy_eV": {"r²SCAN+rVV10": -2.21, "rev-vdW-DF2": -1.84, "optB88-vdW": -2.35, "HSE06-D3(BJ)": -2.11, "spread": "0.51 eV (23%)"}, "vibrations": "calculated", "desorption": {"log10_prefactor_per_second_at_250_C": 18.9, "log10_rate_constant_per_second": {"r²SCAN+rVV10": [-6.0, -1.2, 2.0], "rev-vdW-DF2": [-1.6, 2.4, 5.0], "optB88-vdW": [-7.7, -2.6, 0.9], "HSE06-D3(BJ)": [-4.7, -0.2, 2.8], "spread": [6.1, 5.0, 4.1]}}}, "fastest_reaction_by_r²SCAN+rVV10_at_250_C": {"equation": "O–H* + Hf(NEtMe)₄ → O–Hf(NEtMe)₃* + HNEtMe", "doubts": ["Some of these results are doubtful; see the notes after them."], "sort": "exchange of its NEtMe with the face's O–H", "reaction_energy_with_the_by_product_in_the_gas_eV": {"r²SCAN+rVV10": -1.94, "rev-vdW-DF2": -1.83, "optB88-vdW": -2.14, "HSE06-D3(BJ)": -1.73, "spread": "0.41 eV (21%)"}, "desorption_barrier_of_the_by_product_eV": {"r²SCAN+rVV10": 0.77, "rev-vdW-DF2": 0.68, "optB88-vdW": 0.78, "HSE06-D3(BJ)": 0.75, "spread": "0.10 eV (13%)"}, "vibrations": "calculated", "notes_on_the_results": {"doubts": ["No barrier was found on the path to its product, so its rate is an upper limit."]}}, "log10_rate_of_the_fastest_reaction_per_site_per_second": {"r²SCAN+rVV10": [4.1, 4.1, 4.0], "rev-vdW-DF2": [4.1, 4.1, 4.0], "optB88-vdW": [4.1, 4.1, 4.0], "HSE06-D3(BJ)": [4.1, 4.1, 4.0], "spread": [0.0, 0.0, 0.0]}, "notes_on_the_results": {"doubts": ["In r²SCAN+rVV10 both the bound molecule and the face have gained spin, so an electron has probably moved between them, and the binding includes that.", "D3's coefficients for Mo switch near these structures, by a step of about 0.18 eV for each such atom, so HSE06-D3(BJ)'s values are less sure."]}}, "SiO₂": {"cell": "1.45 nm², 101 atoms before the gas, 1×1 k-points and 540 eV", "whole_molecule": {"held_by": "1 bond between its N and the face's Si, 1 bond between its Hf and the face's O and 1 hydrogen bond between its N and the face's H", "shortest_distances_Å": {"its N to the face's Si": 1.88, "its Hf to the face's O": 2.26, "its N to the face's H": 1.71}, "its_most_stretched_bond": "Hf–N, by 10%", "bader_charge_of_the_bound_molecule_e": 0.15, "binding_energy_eV": {"r²SCAN+rVV10": -1.71, "rev-vdW-DF2": -1.52, "optB88-vdW": -1.96, "HSE06-D3(BJ)": -1.72, "ωB97M-V": -1.78, "spread": "0.44 eV (26%)"}, "vibrations": "calculated", "desorption": {"log10_prefactor_per_second_at_250_C": 22.7, "log10_rate_constant_per_second": {"r²SCAN+rVV10": [4.2, 7.7, 10.1], "rev-vdW-DF2": [6.4, 9.5, 11.6], "optB88-vdW": [1.2, 5.3, 8.1], "HSE06-D3(BJ)": [4.0, 7.6, 10.0], "ωB97M-V": [3.2, 7.0, 9.5], "spread": [5.2, 4.2, 3.5]}}}, "fastest_reaction_by_r²SCAN+rVV10_at_250_C": {"equation": "O–H* + Hf(NEtMe)₄ → O–Hf(NEtMe)₃* + HNEtMe, with further changes of bonds", "doubts": ["Some of these results are doubtful; see the notes after them."], "sort": "exchange of its NEtMe with the face's O–H", "reaction_energy_with_the_by_product_in_the_gas_eV": {"r²SCAN+rVV10": -2.05, "rev-vdW-DF2": -2.0, "optB88-vdW": -2.23, "HSE06-D3(BJ)": -2.17, "ωB97M-V": -2.01, "spread": "0.23 eV (11%)"}, "desorption_barrier_of_the_by_product_eV": {"r²SCAN+rVV10": 1.4, "rev-vdW-DF2": 1.27, "optB88-vdW": 1.49, "HSE06-D3(BJ)": 1.35, "ωB97M-V": 1.51, "spread": "0.24 eV (17%)"}, "vibrations": "calculated", "notes_on_the_results": {"doubts": ["No barrier was found on the path to its product, so its rate is an upper limit.", "Bonds other than its own changed too, and the energies include that."]}}, "log10_rate_of_the_fastest_reaction_per_site_per_second": {"r²SCAN+rVV10": [4.1, 4.1, 4.0], "rev-vdW-DF2": [4.1, 4.1, 4.0], "optB88-vdW": [4.1, 4.1, 4.0], "HSE06-D3(BJ)": [4.1, 4.1, 4.0], "ωB97M-V": [4.1, 4.1, 4.0], "spread": [0.0, 0.0, 0.0]}}}, "comparison": {"about": "These are calculated steps on ideal slabs, and no forecast of whether or where a film grows, even where the methods agree. A rule that we built on such steps called 22 of 50 published cases of selective deposition rightly (44%), where always saying “no selectivity” gets 25. What follows comes from the same states as the rates above. The precursor's uptake is how often an empty site gains it for at least a second. Where the bound molecule stays that long, every collision is assumed to count, less any that a calculated saddle before that state turns back. Otherwise it's the collisions times the chance of its likeliest reaction that leaves its central atom there. It has a range where a product can fall back or carry that atom off, or where the whole molecule, if it ignored its neighbours, would fill most sites but leaves within a second, as the further step that uses that state up takes a second or no time. Where r²SCAN+rVV10 has a by-product leave within that second, its calculated exit is the further step, and gives no range.", "log10_of_the_precursor's_uptake_on_oxidised Mo_over_that_on_SiO₂": {"r²SCAN+rVV10": [0.0, 0.0, 0.0], "rev-vdW-DF2": [0.0, 0.0, 0.0], "optB88-vdW": [0.0, 0.0, 0.0], "HSE06-D3(BJ)": [0.0, 0.0, 0.0], "spread": [0.0, 0.0, 0.0]}, "at_250_C": "By r²SCAN+rVV10, on oxidised Mo the precursor binds by 2.2 eV and stays, and is assumed to be taken up at every collision, which is an upper limit, as any barrier on its way in is left out. On SiO₂ the precursor is taken up by reacting (O–H* + Hf(NEtMe)₄ → O–Hf(NEtMe)₃* + HNEtMe, with further changes of bonds), at about 10^4 s⁻¹. On SiO₂ DFT didn't search for a barrier on the way to that path's start, so the rate may be too high. Its calculated uptake is within tenfold on the two by all 4 methods. It's over 1 s⁻¹ on both by all 4 methods."}, "run_times": {"about": "Measured hours of all the calculations that this pair draws on, most of which other records share. A card is a GPU.", "programs": ["dft", "dft", "PET-MAD-S 1.6.0", "dft-python", "simple-dftd3 1.7"], "r²SCAN+rVV10": {"core_hours": 428.53}, "rev-vdW-DF2": {"core_hours": 3.9}, "optB88-vdW": {"core_hours": 7.4}, "HSE06-D3(BJ)": {"core_hours": 8.14, "card_hours": 0.03}, "ωB97M-V": {"core_hours": 5.09, "card_hours": 0.04}, "searches, and other runs": {"core_hours": 239.09, "card_hours": 0.15}}}